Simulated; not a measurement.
{"fragment": "BF3", "formula": "BF3", "face": "Pt(111)", "about": "Part of a network of reactions for the thermal atomic layer deposition of Pt on itself. The slab was cut from the crystal at rev-vdW-DF2's lattice (a = 3.954 Å), and is 6.8 Å thick, with its lowest 50% of atoms held. In rev-vdW-DF2's tests of this slab with Cl, CO and an adatom, a finer k-mesh than the energies' moved an energy of adsorption by up to 0.02 eV (1.5%), a wider cell (where the site was the same) by 0.03 eV (1.7%), and more held layers by 0.04 eV (2.7%), where the percentages are of those energies' mean size.", "method": "Plane-wave PAW DFT. rev-vdW-DF2 made the structures and vibrations, from starts that learned potentials proposed, and r²SCAN+rVV10, optB88-vdW and RPBE are single points on those structures. optB88-vdW is close kin to rev-vdW-DF2, so their agreement shows little, and RPBE has no dispersion, so it binds large fragments too weakly. A star marks what is adsorbed. Each fragment is alone in its cell on a clean face, where a film that grows is crowded and rough. Energies are electronic, with no zero-point energy unless they say so. The slab is Pt76, with its lowest 38 atoms held, in a cell of 1.29 nm² by 22.5 Å, with a dipole correction. Its k-mesh is 2×2 shifted for structures and 3×3 shifted for energies, which are extrapolated from a Gaussian smearing of 0.2 eV. Each energy had a search for lower electronic states. rev-vdW-DF2's also tested for a magnet, and the other methods have spin only where it found one. Free molecules and solids were relaxed in rev-vdW-DF2 too, in cells and meshes of their own, and each method has one cutoff for them and the slab. Atoms count as bonded within 1.22 times the sum of their covalent radii plus 0.1 Å, and hollows of different stacking aren't told apart. Wavenumbers are with the slab held still, so by the reduced mass the stretch of a bond to one of its atoms is too low, by up to about half where that atom is much the lighter.", "search": "The learned potential PET-MAD relaxed 112 starts, which were made by docking it at random sites. It then tried 64 changes to the lowest. Another learned potential relaxed 144 more starts. DFT relaxed 5 of the proposed structures.", "known_errors": ["Against 9 binding energies of H, O and small molecules on Ru, Rh and Ir, derived from measurements, the mean absolute error was 0.33 eV (29% of the mean size) in rev-vdW-DF2, 0.49 (43%) in r²SCAN+rVV10, 0.33 (29%) in optB88-vdW and 0.29 (25%) in RPBE. In rev-vdW-DF2, all of them were too strong. RPBE's error is mostly that of NH₃ and two alkanes, which it binds too weakly or not at all. In rev-vdW-DF2, 7 differences between them of over 0.2 eV (0.61 on average) were 25% off, and 100% had the right sign. So rev-vdW-DF2 missed our pass mark (0.2 eV and 25%, with differences under 50% off and 85% right in sign). Trends between faces are barely tested. No measured case had a halogen, a precursor or a large ligand, or was on Mo or a compound.", "A random 75 early fragments were searched again, about three times as hard and from another seed. In rev-vdW-DF2 that found a state over 0.1 eV lower (3% of a mean formation energy) in 6 of them, by at most 0.8 eV. The larger ones among them had had about 50 to 65 starts on PET-MAD, where later ones have 112."], "adsorption_energy_eV": {"reaction": "BF3(g) → BF3*", "rev-vdW-DF2": -0.2, "r²SCAN+rVV10": -0.32, "optB88-vdW": -0.28, "RPBE": 0.11, "range": "0.43 eV, 189% of their mean size (0.12 eV without RPBE)", "signs": "differ, but only by RPBE's"}, "formation_energy_eV": {"reaction": "3 HF(g) + BH3(g) → BF3* + 3 H2(g)", "rev-vdW-DF2": -4.35, "r²SCAN+rVV10": -4.62, "optB88-vdW": -4.5, "RPBE": -3.69, "range": "0.93 eV, 22% of their mean size (0.27 eV without RPBE)", "signs": "agree"}, "desorption": {"about": "Whole, by detailed balance with an ideal gas, assuming that every collision sticks with no barrier, on 15 sites a nm². It may react sooner. The adsorbate's atoms vibrate harmonically on a rigid slab, with imaginary modes and those under 50 cm⁻¹ raised to that, which understates the entropy of what is loosely bound.", "°C": [200, 300, 400], "rev-vdW-DF2_zero_point_change_on_adsorbing_eV": 0.01, "free_energy_of_adsorption_at_10_Pa_eV": {"rev-vdW-DF2": [0.83, 1.03, 1.22], "r²SCAN+rVV10": [0.71, 0.91, 1.11], "optB88-vdW": [0.76, 0.96, 1.15]}, "log10_rate_constant_per_s": {"rev-vdW-DF2": [12.8, 13.0, 13.1], "r²SCAN+rVV10": [11.5, 11.9, 12.2], "optB88-vdW": [12.0, 12.3, 12.5], "range": [1.3, 1.1, 0.9]}, "unbound_at_this_structure_or_too_weakly_bound_for_a_rate_in": ["RPBE"]}, "in_rev-vdW-DF2": {"bonded": "no bond to the slab", "bonds_to_the_slab_Å": "none, and the nearest contact is 3.36 Å", "own_bonds_Å": {"F1–B2": 1.32, "B2–F3": 1.32, "B2–F4": 1.32}, "bader_charge_e": -0.04, "bader_charges_e": {"F1": -0.83, "B2": 2.44, "F3": -0.83, "F4": -0.83}, "work_function_eV": {"clean": 5.95, "with_it": 5.91}, "largest_move_of_a_slab_atom_Å": 0.01, "wavenumbers_cm-1": "2 9 12 48 50 52 454 455 626 850 1390 1390", "structure_Å": "F1 0.00 0.00 3.34; B2 -1.31 -0.22 3.33; F3 -2.15 0.80 3.34; F4 -1.77 -1.46 3.35"}, "run_times": ["a search for a fragment's poses with the learned potential PET-MAD (80 atoms): 392 s on 16 vCPUs (Intel Xeon).", "relaxations with a learned potential, and not DFT (80 atoms): 17 s on one shared H100.", "rev-vdW-DF2 relaxation of a slab, 6 runs (76 to 80 atoms): 85 to 414 s each on 16 vCPUs (AMD EPYC, Intel Xeon).", "rev-vdW-DF2 single point on a slab, with a search for lower electronic states, 3 runs (76 to 80 atoms): 46 to 934 s each on 16 vCPUs (AMD EPYC, Intel Xeon).", "r²SCAN+rVV10 single point on a slab, with a search for lower electronic states, 2 runs (76 to 80 atoms): 208 to 294 s each on 16 vCPUs (AMD EPYC).", "optB88-vdW single point on a slab, with a search for lower electronic states, 2 runs (76 to 80 atoms): 59 to 71 s each on 16 vCPUs (AMD EPYC).", "RPBE single point on a slab, with a search for lower electronic states, 2 runs (76 to 80 atoms): 70 to 78 s each on 16 vCPUs (AMD EPYC, Intel Xeon).", "rev-vdW-DF2 force constants of an adsorbate by finite differences in the DFT code (80 atoms): 1,751 s on 16 vCPUs (Intel Xeon)."]}